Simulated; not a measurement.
{"formula": "Cu3Se2Br", "space_group": "Cc", "property": "plasma frequency and Fermi velocity", "method": {"name": "r²SCAN", "program": "The DFT code and BoltzTraP2 26.3.1", "known_error": "In our tests on 28 metals, its plasma frequencies missed the measured ones by 13% in the median and were mostly too high, most of all in the magnets Fe and FeSn, at 1.7 and 2.6 times the measured."}, "notes": ["BoltzTraP2 interpolated the bands from 1686 irreducible k-points. The sums over the Fermi surface are at 300 K, without spin–orbit coupling. The plasma frequency is Drude's, unscreened. All electrons are taken to have one mean free path λ, which isn't calculated. Correlations that make electrons heavier are left out.", "The remaining notes are on the crystal's structure and ground state.", "r²SCAN binds monovalent Cu in halides too weakly against divalent Cu and the metal, by 0.3 to 0.5 eV for each Cu atom in our tests against measurement. So it makes the real CuCl, CuBr and CuI unstable, and halides with less Cu too stable."], "values": {"plasma_frequency_eV": 2.83, "rms_fermi_velocity_1e5_m_per_s": 3.14, "resistivity_times_mean_free_path_1e-16_ohm_m2": 20.9, "lowest_plasma_frequency_eV": 2.77, "highest_plasma_frequency_eV": 2.94, "resistivity_times_mean_free_path_along_best_axis_1e-16_ohm_m2": 20.0, "resistivity_times_mean_free_path_along_worst_axis_1e-16_ohm_m2": 21.5}, "structure": {"cell": {"a": 6.806, "b": 11.788, "c": 6.699, "beta": 109.18}, "sites": [["Cu", "4a", 0, 0.0852, 0], ["Cu", "4a", 0.034, 0.2391, 0.5051], ["Cu", "4a", 0.0414, 0.4056, 0.0218], ["Se", "4a", 0.3983, 0.2513, 0.6349], ["Se", "4a", 0.4008, 0.4185, 0.1313], ["Br", "4a", 0.3962, 0.0829, 0.1298]], "relaxed_in": "r²SCAN", "starting_structure": "a calculated one from the Alexandria database"}, "ground_state": {"method": "r²SCAN", "program": "dft", "energy_above_hull_meV_per_atom": 16, "magnetic_order": "none"}, "notes_on_the_results": {"notes": ["The plasma frequency is 2.94 eV at 9° from a, 2.78 at 9° from the normal to the ab plane and 2.77 along b, with a root mean square of 2.83. On their own k-mesh, these sums have 0.66 states per eV and atom at the Fermi level.", "The resistivity times λ is 20.0 × 10⁻¹⁶ Ω m² at 7° from a, 21.4 along b and 21.5 at 7° from the normal to the ab plane, with a harmonic mean of 20.9."]}, "run_times": {"this_property": ["r²SCAN single point with band energies, 8 runs (12 atoms, 192 k-points): from 37 s (bands at 94 k-points) to 2.1 min (bands at 843 k-points) on 16 vCPUs, summing to 9.5 min.", "BoltzTraP2, band interpolation and Boltzmann transport, 4 runs (12 atoms, 6 bands): from 3 s (94 irreducible k-points) to 11 s (1,686 irreducible k-points) on 4 vCPUs (AMD EPYC), summing to 21 s.", "Together these used 2.6 vCPU-hours."]}}